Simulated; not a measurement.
{"formula": "Cu4Ag3Au2", "space_group": "C2/m", "property": "plasma frequency and Fermi velocity", "method": {"name": "r²SCAN", "program": "The DFT code and BoltzTraP2 26.3.1", "known_error": "In our tests on 28 metals, its plasma frequencies missed the measured ones by 13% in the median and were mostly too high, most of all in the magnets Fe and FeSn, at 1.7 and 2.6 times the measured."}, "notes": ["BoltzTraP2 interpolated the bands from 3682 irreducible k-points. The sums over the Fermi surface are at 300 K, without spin–orbit coupling. The plasma frequency is Drude's, unscreened. All electrons are taken to have one mean free path λ, which isn't calculated. Correlations that make electrons heavier are left out."], "structure": {"cell": {"a": 8.269, "b": 4.029, "c": 8.183, "beta": 102.43}, "sites": [["Cu", "4i", 0.0003, 0, 0.6667], ["Cu", "4i", 0.3347, 0, 0.1107], ["Ag", "2a", 0, 0, 0], ["Ag", "4i", 0.3345, 0, 0.4354], ["Au", "4i", 0.3333, 0, 0.7849]], "relaxed_in": "r²SCAN", "starting_structure": "a calculated one from the Alexandria database"}, "values": {"plasma_frequency_eV": 7.78, "rms_fermi_velocity_1e5_m_per_s": 11.2, "resistivity_times_mean_free_path_1e-16_ohm_m2": 9.4, "lowest_plasma_frequency_eV": 7.34, "highest_plasma_frequency_eV": 8.2, "resistivity_times_mean_free_path_along_best_axis_1e-16_ohm_m2": 8.69, "resistivity_times_mean_free_path_along_worst_axis_1e-16_ohm_m2": 10.2}, "ground_state": {"method": "r²SCAN", "program": "dft", "energy_above_hull_meV_per_atom": 73, "magnetic_order": "none"}, "notes_on_the_results": {"notes": ["The plasma frequency is 8.20 eV at 3° from a, 7.77 along b and 7.34 at 3° from the normal to the ab plane, with a root mean square of 7.78. On their own k-mesh, these sums have 0.27 states per eV and atom at the Fermi level.", "The resistivity times λ is 8.69 × 10⁻¹⁶ Ω m² along a, 9.40 along b and 10.2 normal to the ab plane, with a harmonic mean of 9.40."]}, "run_times": {"this_property": ["r²SCAN single point with band energies, 11 runs (9 atoms, 320 k-points): from 14 s (bands at 164 k-points) to 25 s (bands at 607 k-points) on 16 vCPUs (AMD EPYC), summing to 3.6 min.", "BoltzTraP2, band interpolation and Boltzmann transport, 3 runs (9 atoms, 5 bands): from 10 s (164 irreducible k-points) to 15 s (1,214 irreducible k-points) on 4 vCPUs (AMD EPYC), summing to 36 s.", "BoltzTraP2, band interpolation and Boltzmann transport (9 atoms, 5 bands, 3,682 irreducible k-points): 37 s on 32 vCPUs (AMD EPYC).", "Together these used 79 vCPU-minutes."]}}